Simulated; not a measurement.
{"formula": "Rb6O2Se", "space_group": "C2/m", "property": "spin–orbit splittings at the band edges", "method": {"name": "r²SCAN with spin–orbit coupling", "program": "dft", "known_error": "In our tests on 11 semiconductors with no atom heavier than tellurium, r²SCAN's split-off energies were typically 5% under the measured ones (in Carrier and Wei, arXiv:cond-mat/0403409), while its gaps are usually too narrow, and its spin splittings have had only one test against measurement (Sakano et al., arXiv:1205.3005)."}, "notes": ["The bands, and so the gap, were made self-consistent with spin–orbit coupling, with no atom moved.", "The crystal has an inversion, which with time reversal keeps every level twofold, so no band's spins are split.", "Coordinates of k are in the reciprocal axes of the conventional cell."], "caution": "The crystal's structure or ground state is in some doubt; see the notes after the results.", "values": {"r²SCAN_gap_without_the_coupling_eV": 0.7, "r²SCAN_gap_with_the_coupling_eV": 0.7, "valence_top_at": "zone-boundary point k = (1, 0, 0)", "conduction_bottom_at": "Γ", "valence_spin_splitting_meV": 0, "valence_spin_splitting_coefficient_α_eV_Å": 0, "conduction_spin_splitting_meV": 0, "conduction_spin_splitting_coefficient_α_eV_Å": 0}, "structure": {"cell": {"a": 13.923, "b": 5.456, "c": 10.14, "beta": 120.39}, "sites": [["Rb", "4i", 0.0164, 0, 0.6747], ["Rb", "4i", 0.2622, 0, 0.3987], ["Rb", "4i", 0.3319, 0, 0.8893], ["O", "4i", 0.1766, 0, 0.5966], ["Se", "2a", 0, 0, 0]], "relaxed_in": "r²SCAN+rVV10", "starting_structure": "a calculated one from the Alexandria database"}, "ground_state": {"method": "r²SCAN+rVV10", "program": "dft", "energy_above_hull_meV_per_atom": 74, "magnetic_order": "none"}, "notes_on_the_results": {"notes": ["Without the coupling, neither edge is a threefold level that lies clear of the other bands, so no split-off energy is given.", "The remaining notes are on the crystal's structure and ground state.", "At its size, the gap in r²SCAN+rVV10 is typically 20 to 40% too narrow, by our tests, and can be under half the real one."]}, "run_times": {"this_property": ["r²SCAN single point, 2 runs (9 atoms): 13 s (30 k-points) and 22 s (108 k-points) on 4 vCPUs (Intel Xeon).", "r²SCAN single point with band energies (9 atoms, 72 k-points, bands at 113 k-points): 11 s on 16 vCPUs (Intel Xeon).", "r²SCAN single point with band energies (9 atoms, 72 k-points, bands at 10 k-points): 21 s on 4 vCPUs (Intel Xeon).", "r²SCAN+SOC single point with band energies (9 atoms, 48 k-points, with a search for the band edges over many further k-points): 20 s on 16 vCPUs (Intel Xeon).", "Together these used 12 vCPU-minutes."]}}